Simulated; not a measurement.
{"formula": "C16H22N4NiO10S2", "space_group": "P-1", "property": "orbital make-up of the electronic states", "method": {"name": "r²SCAN+rVV10, with Löwdin's projections of the states", "program": "our DFT code", "known_error": "In our tests on 61 crystals, our DFT code and VASP agreed within 0.05 eV on a centre and 1 point on a share nine times in ten, but another choice of orbitals often changes a share by 10 to 60% of itself, and typically moves a centre by 0.1 eV, or by 0.3 for an early metal's d and 0.7 for a metal's p."}, "notes": ["Our DFT code projects the states on free atoms' orbitals, made orthogonal by Löwdin's method, and our own script averages over energy, so counts and shares are approximate.", "A shell's centre is the mean energy of the middle 80% of its filled states, over all its element's atoms, and its marks are the means around their 10% and 90% points. Its count includes its share of the bonds, so a formally empty shell has one too.", "Energies are from the valence-band top, and states are counted down to −12 eV. A shell may have gaps between its marks, so its centre is a mean and needn't be a level. Weight in a distant band can pull a mark far out, and the centre too.", "The shares of the highest filled and the lowest empty state are means over any states that are degenerate with them. Those within 0.3 eV can differ, since a flatter band nearby can outweigh that state.", "The rest of the states lies in shells that aren't named, such as most elements' outer s, or in no orbital, as between the atoms. Most metals' empty p shells aren't projected on, so their neighbours' counts and shares take in part of that weight.", "The remaining notes are on the crystal's structure and ground state.", "Without a U, the gap in r²SCAN+rVV10 of a compound with moments on an open d shell can be several times too narrow.", "r²SCAN+rVV10 can choose the wrong magnetic order, or give one to a crystal that really has none."], "caution": "Some of these results are doubtful; see the notes after them.", "structure": {"cell": {"a": 8.233, "b": 8.507, "c": 9.055, "alpha": 107.15, "beta": 102.87, "gamma": 111.88}, "sites": [["N", "2i", 0.2243, 0.9522, 0.0669], ["N", "2i", 0.4029, 0.8159, 0.0452], ["H", "2i", 0.0554, 0.7727, 0.2597], ["H", "2i", 0.0879, 0.0265, 0.7455], ["H", "2i", 0.1173, 0.1388, 0.341], ["H", "2i", 0.1504, 0.7248, 0.8402], ["H", "2i", 0.1993, 0.2952, 0.9698], ["H", "2i", 0.2987, 0.3417, 0.1504], ["H", "2i", 0.3355, 0.7262, 0.3396], ["H", "2i", 0.3526, 0.5443, 0.5003], ["H", "2i", 0.3945, 0.1533, 0.3207], ["H", "2i", 0.3818, 0.0185, 0.709], ["H", "2i", 0.4507, 0.729, 0.9907], ["Ni", "1a", 0, 0, 0], ["C", "2i", 0.0611, 0.6934, 0.3331], ["C", "2i", 0.0817, 0.4871, 0.5224], ["C", "2i", 0.0865, 0.3828, 0.6196], ["C", "2i", 0.2201, 0.6666, 0.3781], ["C", "2i", 0.2452, 0.8183, 0.9669], ["C", "2i", 0.2297, 0.565, 0.4692], ["C", "2i", 0.3761, 0.0387, 0.2156], ["C", "2i", 0.4887, 0.9554, 0.2035], ["O", "2i", -0.0011, 0.9209, 0.7571], ["O", "2i", 0.1719, 0.2828, 0.0665], ["O", "2i", 0.2562, 0.2508, 0.7886], ["O", "2i", 0.3133, 0.2565, 0.5377], ["O", "2i", 0.4465, 0.5462, 0.7857], ["S", "2i", 0.2907, 0.3569, 0.6867]], "relaxed_in": "r²SCAN+rVV10", "starting_structure": "a measured one from the Crystallography Open Database"}, "values": {"filled_shells": {"N 2p": {"electrons_per_atom": 3.7, "centre_eV": -5.47, "lower_mark_eV": -10.4, "upper_mark_eV": -1.9}, "H 1s": {"electrons_per_atom": 0.5, "centre_eV": -7.09, "lower_mark_eV": -10.2, "upper_mark_eV": -4.3}, "Ni 3d": {"electrons_per_atom": 8.3, "centre_eV": -1.3, "lower_mark_eV": -4.4, "upper_mark_eV": -0.2}, "C 2p": {"electrons_per_atom": 2.8, "centre_eV": -5.15, "lower_mark_eV": -9.9, "upper_mark_eV": -1.0}, "O 2p": {"electrons_per_atom": 4.9, "centre_eV": -4.43, "lower_mark_eV": -8.3, "upper_mark_eV": -2.0}, "S 3p": {"electrons_per_atom": 1.4, "centre_eV": -7.49, "lower_mark_eV": -10.7, "upper_mark_eV": -5.0}}, "shares_within_0.3_eV_of_the_valence_band_top_percent": {"C 2p": 39, "Ni 3d": 37, "N 2p": 13, "O 2p": 6, "H 1s": 1, "the rest": 5}, "shares_within_0.3_eV_of_the_conduction_band_bottom_percent": {"C 2p": 91, "O 2p": 3, "S 3p": 1, "the rest": 4}, "shares_of_the_highest_filled_state_percent": {"Ni 3d": 46, "N 2p": 24, "O 2p": 16, "C 2p": 3, "H 1s": 1, "the rest": 11}, "shares_of_the_lowest_empty_state_percent": {"C 2p": 91, "O 2p": 3, "S 3p": 1, "the rest": 4}, "other_spins_edge_below_the_valence_band_top_eV": 0.11, "other_spins_edge_above_the_conduction_band_bottom_eV": 0.0, "top_and_bottom_have_opposite_spins": false}, "ground_state": {"method": "r²SCAN+rVV10", "program": "our DFT code", "energy_above_hull_meV_per_atom": 183, "magnetic_order": "ferromagnetic", "kind_of_order_is_decided_in_this_method": false}, "notes_on_the_results": {"notes": ["What a shell has below the lowest energy that is counted, as in the 2s bands of N, O and F, is left out, so its count can be short. That limit may run through a band here, so the marks and centres of N 2p, H 1s and S 3p may depend on it.", "The remaining notes are on the crystal's structure and ground state.", "Its volume ends 6% smaller than in the measured structure from which it began. The calculation leaves out thermal and zero-point expansion.", "The magnetic order is undecided, since the lowest states are too close to rank with confidence. The spins lie 8.2 Å or more apart and hardly couple, so they would be paramagnetic at all but the lowest temperatures."]}, "run_times": {"this_property": ["Our DFT code, r²SCAN+rVV10 single point with density of states (55 atoms, 48 k-points, 448-point k-mesh for the density of states, spin-polarised): 22 min on 16 vCPUs (AMD EPYC)."]}}